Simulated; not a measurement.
{"formula": "Ba2CuAu6Bi", "space_group": "C2/m", "property": "optical response and colour of a metal", "method": {"name": "r²SCAN", "program": "dft", "known_error": "In our tests on 21 metals, its reflectance near 633 nm missed the measured one by 4 percentage points in the median, but by 19 to 28 in copper, TiN and AuAl₂, and in an earlier test by 38 in VN."}, "notes": ["The spectrum is that of independent particles, without local fields or spin–orbit coupling. The free electrons' damping isn't calculated, but taken as 0.1 eV. The transitions between bands are smeared by 0.1 eV, and their lifetimes, which would smooth peaks and dips, are left out.", "A reflectance is a flat surface's at normal incidence, and the colour is that of its mirror reflection in daylight. They and ε are means over polarisations. The film is free-standing and has that mean ε, and the sunlight is AM1.5G. The sphere is far smaller than the wavelength, and a value for a range is a mean over photon energy.", "r²SCAN puts the filled d bands of Au too high, so any transitions from them begin too low, in a true metal by some tenths of an eV.", "The lowest plasmon is taken as the first energy at which ε₁ rises through zero with an ε₂ under 2, or under 5 if that zero is sharp. The strongest peak of energy loss can lie far higher. Over 8 eV ε₁ often grazes zero, so the plasmon can be many eV wide, and another zero could have counted. Its energy hasn't been tested against measurement."], "structure": {"cell": {"a": 13.789, "b": 5.592, "c": 9.461, "beta": 134.66}, "sites": [["Ba", "4i", 0.2485, 0, 0.7865], ["Cu", "2a", 0, 0, 0], ["Au", "4i", 0.242, 0, 0.3967], ["Au", "8j", 0.0061, 0.2506, 0.2321], ["Bi", "2d", 0, 0.5, 0.5]], "relaxed_in": "r²SCAN", "starting_structure": "a calculated one from the Alexandria database"}, "values": {"unscreened_plasma_energy_of_free_electrons_eV": 3.22, "least_unscreened_plasma_energy_over_polarisations_eV": 2.11, "polarisation_of_plasmon_and_onset": "in the direction in which the crystal conducts best", "lowest_plasmon_eV": 9.04, "interband_onset_eV": null, "reflectance_percent": {"450 nm": 50, "550 nm": 58, "633 nm": 60, "650 nm": 61}, "permittivity_at_633_nm": {"ε1": -6.9, "ε2": 17}, "interband_ε2": {"0.5 eV": 45, "0.75 eV": 29, "1 eV": 29, "1.25 eV": 31, "1.5 eV": 30, "2 eV": 16, "3 eV": 8.5, "5 eV": 5.4}, "plasmonic_quality_−ε1/ε2_at_633_nm": 0.41, "colour_CIELAB": {"L*": 80, "a*": 0, "b*": 6, "C*": 6}, "sunlight_absorbed_by_an_opaque_piece_percent": 41, "daylight_through_a_10_nm_film_percent": 31, "width_of_hyperbolic_range_eV": 0.0, "absorption_of_a_small_sphere_in_water_um2_per_um3": {"400 to 700 nm": 23, "700 to 1350 nm": 4.6}, "mean_interband_ε2_from_800_to_2500_nm": 32}, "ground_state": {"method": "r²SCAN", "program": "dft", "energy_above_hull_meV_per_atom": 122, "magnetic_order": "none"}, "notes_on_the_results": {"notes": ["The free electrons' plasma energy is 3.22 eV (3.9 at 13° from c, 3.4 along b and 2.1 at 57° from a). The plasmon is given for light polarised in the direction in which the crystal conducts best. That polarisation's ε₁ first rises through zero at 4.12 eV, but with an ε₂ of 4.1 that is too damped to count as a plasmon. With such a loss a zero counts only if its width is under a fifth of its energy, and this one's width is more than that energy. The lowest zero that is sharp, or has little loss, is the plasmon at 9.04 eV.", "For light polarised in the direction in which the crystal conducts best, the ε₂ of the transitions between bands is already over 1 at 0.3 eV, the lowest energy that is looked at, so no onset is given. A clear window, in which it stays under 1 just above the plasmon, is looked for only where the plasmon lies under 5 eV.", "At 633 nm, by axis, ε is −13 + 17i at 13° from a, −4.2 + 16i along b and −3.2 + 18i at 58° from c. Depending on the polarisation, the reflectance runs from 55 to 70%, a contrast of 14 points by the unrounded values.", "The absorption of a small sphere of it in water has no strong, clear peak between 0.5 and 5 eV, but rises to 67 μm² per μm³ by 5 eV. The sphere's plasmon needs ε₁ near −3.5 and a small ε₂.", "From 3.84 eV to 5.35 eV, ε₁ is negative for one polarisation and positive for another, and that is the widest of several such stretches. But to count as hyperbolic it has to be larger in size than ε₂ in both, and no such range is 0.05 eV wide. Within that stretch it comes nearest at 4.16 eV, where ε is −1.1 + 5.8i along b and 0.78 + 5.6i nearly perpendicular to the ab plane."]}, "run_times": {"this_property": ["r²SCAN single point with independent-particle optics (10 atoms, 256 k-points, 128-point k-mesh for the optics, 167 bands, k·p interpolation between the k-points): 35 s on 16 vCPUs (AMD EPYC)."]}}